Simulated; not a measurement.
{"formula": "Ca8Zn2P", "space_group": "C2/m", "property": "magnetic ground state among collinear orders", "method": {"name": "r²SCAN", "program": "dft", "known_error": "On metals with no moment on V to Ni or in an f shell in our tests, it told rightly whether a magnet has a net moment or is an antiferromagnet in 4 of 7, gave moments to 7 of 18 that have no magnetic order, and made weak magnets' moments several times too large. Its competing phases and elements may have used any of our builds. Put on one zero, their energies agreed within 0.13 meV per atom in nine of ten, but about one magnetic run in fifty ended in another state."}, "notes": ["The moments are spins alone, and a site's is that within a sphere whose radius is about 0.4 of its atom's shortest bond.", "A label such as Ca4 counts that element's sites, in the structure's order.", "r²SCAN can give a metal moments that are too large, or that the real one lacks, and can choose the wrong order."], "caution": "Some of these results are doubtful; see the notes after them.", "structure": {"cell": {"a": 23.014, "b": 4.184, "c": 7.87, "beta": 89.77}, "sites": [["Ca", "4i", 0.1104, 0, 0.4763], ["Ca", "4i", 0.124, 0, 0.9822], ["Ca", "4i", 0.2631, 0, 0.7081], ["Ca", "4i", 0.4906, 0, 0.2389], ["Zn", "4i", 0.3382, 0, 0.2966], ["P", "2a", 0, 0, 0]], "relaxed_in": "r²SCAN", "starting_structure": "a calculated one from the Alexandria database"}, "values": {"magnetic_order": "ferromagnetic", "kind_of_order_is_decided_in_this_method": false, "net_moment_μB_per_formula_unit": 0.88, "magnetisation_T": 0.027, "site_moments_μB": {"Ca4": 0.03, "Zn": 0.04, "P": 0.03}, "spin_polarisation_at_fermi_level_percent": -9, "list_of_orders": [{"order": "parallel spins", "energy_meV_per_magnetic_atom": 0}, {"order": "no moments", "energy_meV_per_magnetic_atom": 43}]}, "ground_state": {"method": "r²SCAN", "program": "dft", "energy_above_hull_meV_per_atom": 63}, "notes_on_the_results": {"notes": ["By their coarse meshes of k-points, the list's energies can be several meV off.", "The polarisation is averaged over about 0.1 eV, and is negative since it favours the minority spin.", "The magnetic order is undecided, since no order with opposed spins was tried. The values are for parallel spins.", "This is the lowest state found from two collinear starts. The list's distances and energies, per Zn, are from rougher runs with fewer k-points, on the structure relaxed from parallel spins. With the two compared states relaxed and with the full k-points, the best other state lies 37 meV per Zn higher. Most of the moment lies outside the spheres of the atoms that count as magnetic, so these energies aren't couplings between those atoms' spins."]}}